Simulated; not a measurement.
{"formula": "LaYSe3", "space_group": "Pmmn", "property": "band gap", "method": {"name": "HSE06, without phonons or spin–orbit coupling, but for the values that name the coupling", "program": "dft", "known_error": "In our tests on 150 semiconductors to which it gave 1 to 4 eV, HSE06 missed the measured gap by 0.3 eV on average, and was up to about 1 eV too narrow in ionic ones."}, "notes": ["Coordinates of k are in the reciprocal axes of the conventional cell."], "structure": {"origin_choice": 2, "cell": {"a": 4.176, "b": 7.03, "c": 9.131}, "sites": [["La", "2a", 0.25, 0.25, 0.1503], ["Y", "2b", 0.25, 0.75, 0.3992], ["Se", "2b", 0.25, 0.75, 0.0737], ["Se", "4e", 0.25, 0.5179, 0.6638]], "relaxed_in": "r²SCAN+rVV10", "starting_structure": "a calculated one from the Alexandria database"}, "values": {"band_gap_eV": 1.16, "gap_type": "direct", "valence_top_at": "Γ", "conduction_bottom_at": "Γ", "least_direct_gap_eV": 1.16, "band_gap_with_spin_orbit_eV": 1.13}, "ground_state": {"method": "r²SCAN+rVV10", "program": "dft", "energy_above_hull_meV_per_atom": 51, "band_gap_eV": 0.81, "magnetic_order": "none"}, "notes_on_the_results": {"notes": ["The valence bands are as high at a point near k = (0, 0, 0.2), to within 0.01 eV.", "The gap with spin–orbit coupling is HSE06's, less the 0.03 eV that the coupling takes from the gap in r²SCAN on this structure.", "The remaining notes are on the crystal's structure and ground state.", "Another structure of this formula, one from Alexandria in space group Pnma, lies 49 meV per atom below the crystal."]}, "run_times": {"this_property": ["HSE06 single point with band energies (10 atoms, 72 k-points, bands at 2 k-points): 26 s on 16 vCPUs (AMD EPYC).", "r²SCAN single point, 2 runs (10 atoms): 8 s (36 k-points) and 15 s (144 k-points) on 4 vCPUs (AMD EPYC).", "r²SCAN single point with band energies (10 atoms, 96 k-points, bands at 108 k-points): 10 s on 16 vCPUs (AMD EPYC).", "r²SCAN single point with band energies (10 atoms, 96 k-points, bands at 11 k-points): 13 s on 4 vCPUs (AMD EPYC).", "r²SCAN+SOC single point with band energies (10 atoms, 60 k-points, with a search for the band edges over many further k-points): 15 s on 16 vCPUs (AMD EPYC).", "Together these used 16 vCPU-minutes.", "Of these, the runs added for a study of the band edges with spin–orbit coupling (methods run: r²SCAN, r²SCAN+SOC) used 9.1 vCPU-minutes.", "A calculation may also rest on runs that weren't added for it."]}}